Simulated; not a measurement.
{"formula": "LiBeN2H5F4", "space_group": "Pna2_1", "property": "spontaneous polarisation and its reversal", "method": {"name": "r²SCAN, by the Berry phase along a path from a relaxed non-polar structure, at 0 K", "program": "The DFT code, with our own scripts for that structure, the path, the branch and the barrier", "known_error": "In our only test against measurement of a route that moves protons, the tilting of thiourea's molecules, the polarisation was 1.9 times the measured one, and in ice a route that passes them between molecules gave one opposite to the molecules' own dipoles."}, "notes": ["The polarisation by this route is the change from the reference, a non-polar structure halfway to the reversed crystal, on the one branch that the Berry phase follows over 8 points of a path from there to the crystal, which are interpolated and not relaxed. It is the charge that this route carries, and one that moves other atoms, or turns whole molecules, can give another size or the opposite sign.", "Protons move on this route. One that turns whole molecules or groups right over isn't tried, and may be far easier, with a polarisation of another size or the opposite sign.", "The reference was relaxed with its symmetry held, and is given with its own axes, origin and order of sites.", "The reference is the top of the path. Another route could be easier.", "The ideal field comes from the path's steepest slope of the energy against the polarisation, with the whole crystal turning over at once. Real crystals switch at far lower fields, by moving the walls between domains, if they don't break down first.", "Of two far references that were found, DFT was given only the one that a learned potential, PET-OMat, chose after relaxing each itself. No value here is the potential's.", "References were sought only in the crystal's primitive cell. An antipolar order that needs a larger cell wasn't tried, and could lie far lower, even below the crystal.", "The remaining notes are on the crystal's structure and ground state.", "The gap in r²SCAN is typically 20 to 30% too narrow, by our tests."], "caution": "Some of these results are doubtful; see the notes after them.", "structure": {"cell": {"a": 9.789, "b": 8.807, "c": 5.046}, "sites": [["Li", "4a", 0.1817, 0.0635, 0], ["Be", "4a", 0.158, 0.8712, 0.4995], ["N", "4a", 0.0222, 0.5868, 0.9861], ["N", "4a", 0.0562, 0.275, 0.4916], ["H", "4a", 0.0099, 0.5397, 0.8009], ["H", "4a", 0.0265, 0.1986, 0.349], ["H", "4a", 0.0463, 0.2265, 0.6766], ["H", "4a", 0.122, 0.6174, 0.0039], ["H", "4a", 0.1575, 0.3009, 0.4593], ["F", "4a", -0.0025, 0.8587, 0.4821], ["F", "4a", 0.195, 0.8868, 0.8003], ["F", "4a", 0.2029, 0.015, 0.3496], ["F", "4a", 0.2215, 0.7274, 0.3803]], "relaxed_in": "r²SCAN", "starting_structure": "a measured one from the Crystallography Open Database"}, "values": {"spontaneous_polarisation_μC_per_cm2": null, "switching_barrier_upper_bound_meV_per_atom": 55.9, "polar_well_depth_upper_bound_meV_per_atom": 55.9, "ideal_switching_field_upper_bound_MV_per_cm": 197, "polarisation_by_this_route_μC_per_cm2": 10.7, "its_components_along_the_axes_μC_per_cm2": {"c": 10.7}, "quanta_between_branches_μC_per_cm2": {"c": 18.6}, "shifts_along_the_polarisation_Å": {"Li": -0.02, "Be": -0.02, "N1": -0.09, "N2": -0.06, "H1": 0.24, "H2": 0.09, "H3": 0.0, "H4": 0.0, "H5": -0.22, "F1": -0.11, "F2": 0.25, "F3": 0.47, "F4": -0.62}, "reference_band_gap_eV": 5.17, "reference_energy_above_the_crystal_meV_per_atom": 55.9, "reference_structure": {"space_group": "Pnma", "cell": {"a": 9.632, "b": 4.921, "c": 9.547}, "sites": [["Li", "4c", 0.1709, 0.25, 0.4447], ["Be", "4c", 0.3442, 0.25, 0.1547], ["N", "4c", 0.0218, 0.25, 0.9495], ["N", "4c", 0.4467, 0.25, 0.6828], ["H", "4a", 0, 0, 0], ["H", "4c", 0.1245, 0.25, 0.9233], ["H", "4c", 0.3424, 0.25, 0.6577], ["H", "8d", 0.0319, 0.5774, 0.2405], ["F", "4c", 0.0086, 0.25, 0.3405], ["F", "4c", 0.2988, 0.25, 0.3081], ["F", "8d", 0.2089, 0.5033, 0.5753]]}}, "ground_state": {"method": "r²SCAN", "program": "dft", "energy_above_hull_meV_per_atom": 107, "magnetic_order": "none"}, "notes_on_the_results": {"notes": ["The polarisation is given as this route's and not as the crystal's, since the route carries so little charge for its barrier that a field is unlikely to drive it.", "The shifts of the crystal's sites run from the reference to the crystal, and are measured from the mean of the F atoms. The largest shift in any direction is 0.93 Å, of F.", "The path has a gap at every point that was calculated.", "Another reference, in space group Pnma, lies 82.5 meV per atom above the crystal. Its unrelaxed path's barrier is 82.5 meV per atom. By that route the polarisation would be 47.9 μC/cm² along +c, since other atoms end in other places, and so more or less charge is carried across the crystal.", "The search went on to far references, which take a large shear, or a shift of over 1.2 Å for some atom or 0.56 Å as a root mean square. Their paths' values are printed only for comparison, since a real crystal may well not switch by so long a route.", "A far one, in space group Pnna, lies 400 meV per atom above the crystal. Its unrelaxed path's barrier is 589 meV per atom, and it carries 10.7 μC/cm²."]}, "run_times": {"this_property": ["r²SCAN relaxation, 9 runs (52 atoms): from 9 s (24 k-points, 2 steps) to 29 s (24 k-points, 19 steps) on 16 vCPUs (AMD EPYC), summing to 2.3 min.", "r²SCAN single point with band energies, 5 runs (52 atoms, 24 k-points): from 8 s (bands at 12 k-points) to 20 s (bands at 59 k-points) on 16 vCPUs, summing to 69 s.", "r²SCAN single point with band energies (52 atoms, 24 k-points, bands at 4 k-points): 17 s on 4 vCPUs (Intel Xeon).", "r²SCAN single point with Berry-phase polarisation, 27 runs (52 atoms): from 7 s (45 k-points) to 31 s (54 k-points) on 16 vCPUs, summing to 4.9 min.", "The learned potential PET-OMat, screening of polarisation-switching paths (52 atoms, 2 paths): 28 s on 4 vCPUs (Intel Xeon).", "Together these used 2.3 vCPU-hours."]}}